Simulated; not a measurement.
{"formula": "ZnSeO3", "space_group": "Pnma", "property": "point defect", "of": {"defect": "Cu on Zn's site"}, "method": {"name": "HSE06 supercell at one k-point, with the atoms held where r²SCAN left them after a search in PBEsol, and corrected for its size", "program": "VASP 6.6.1, with our DFT code for the band gap and the permittivities, and pydefect 0.10.1 for the correction", "known_error": "Twelve levels of V to Ni in five semiconductors, none an oxide or halide, lay 0.2 eV too near the valence band on average and up to 0.75."}, "notes": ["Charges from +1 to −3 were calculated, in a supercell of 80 atoms whose images lie 10.1 Å apart. There, at one mean-value k-point, away from Γ, VASP relaxed 17 defect structures with PBEsol, and then, with r²SCAN, the best at each charge that the defect held. A relaxation stops, often at its first step in the second functional, once it is predicted to gain under 4 meV more in the first or 8 meV in the second, and that gain is counted. One that runs out of steps may have up to 50 meV left. The size correction (after Kumagai and Oba) uses a static permittivity of 10 to 21 by axis.", "Where Cu has a partly filled d or f shell, its levels are less sure, since its structures and spins come from semilocal functionals, and a hybrid too can misplace such a shell.", "Each charge's spin was chosen at a k-point that splits degenerate levels, and in PBEsol unless another came close there, so a higher one may be the true one. Only the nearest neighbours are listed, so longer bonds may be left out.", "The remaining notes are on the crystal's structure and ground state.", "A real form can lie above another if it is made at high pressure or temperature. DFT can also misrank two forms, as r²SCAN puts rutile above anatase, and hcp Co above bcc.", "The gap in r²SCAN is typically 20 to 30% too narrow, by our tests."], "caution": "Some of these results are doubtful; see the notes after them.", "values": {"host_band_gap_eV": 5.18, "stable_charges": [1, 0, -1], "transition_levels": [{"charges": "+1/0", "above_valence_band_eV": 0.04, "below_conduction_band_eV": 5.13}, {"charges": "0/-1", "above_valence_band_eV": 2.84, "below_conduction_band_eV": 2.34}]}, "structure": {"cell": {"a": 5.929, "b": 7.661, "c": 5.046}, "sites": [["Zn", "4a", 0, 0, 0], ["Se", "4c", 0.0271, 0.25, 0.484], ["O", "4c", 0.0743, 0.25, 0.8203], ["O", "8d", 0.1878, 0.0777, 0.3679]], "relaxed_in": "r²SCAN", "starting_structure": "a calculated one from the Materials Project"}, "ground_state": {"method": "r²SCAN", "program": "our DFT code", "energy_above_hull_meV_per_atom": 44, "magnetic_order": "none"}, "notes_on_the_results": {"notes": ["VASP then ran HSE06 on three of the defect's structures and on the perfect cell, with the atoms held. Those are the states that were stable in r²SCAN or might become so, with any other spin that lay lowest in PBEsol but that neither of the two could hold, and the hybrid hasn't tested any other charge. The valence-band top is the perfect cell's highest level, moved by r²SCAN's step from its k-point to the true top, and the gap of 5.2 eV is HSE06's by our DFT code.", "As the Fermi level rises through the gap, the defect's charge goes from +1 to 0, then −1. (+1/0) lies 0.04 eV above the valence-band top and 5.13 eV below the conduction-band bottom. (0/−1) lies 2.84 eV above the valence-band top and 2.34 eV below the conduction-band bottom.", "Counting from the valence-band top, the study from r²SCAN's energies, in the same gap, has (+1/0) at 0.71 eV; (0/−1) at 2.70 eV.", "At a charge of −1, it has 6 O at 2.11 to 2.43 Å, where Zn had 6 O at 2.06 to 2.25 Å. At a charge of 0, with one unpaired electron and 78% of the atoms' spin on one Cu, it has 6 O at 1.97 to 2.38 Å, where Zn had 6 O at 2.06 to 2.25 Å. At a charge of +1, with two unpaired electrons and 49% of the atoms' spin on one Cu, it has 6 O at 1.99 to 2.15 Å, where Zn had 6 O at 2.06 to 2.25 Å.", "The level (+1/0) lies so near the valence-band top that the charge +1 may not be stable. HSE06 often makes so wide a gap too narrow, by a few tenths of an eV or, in the widest, by over 2 eV, so levels may lie further from one edge or both than is given, and one just inside the true gap may be missed.", "The remaining notes are on the crystal's structure and ground state.", "The crystal lies 44 meV per atom above another structure of this formula, a measured one (COD 9017370) in space group Pbca."]}, "run_times": {"this_property": ["Our DFT code, r²SCAN single point (20 atoms, 54 k-points): 9 s on 4 vCPUs (Intel Xeon 6975P-C).", "Our DFT code, HSE06 single point with band energies (20 atoms, 24 k-points, bands at 3 k-points): 77 s on 16 vCPUs (Intel Xeon).", "Our DFT code, r²SCAN single point with band energies (20 atoms, 96 k-points, bands at 4 k-points): 12 s on 4 vCPUs (Intel Xeon).", "Our DFT code, r²SCAN DFPT Γ-point phonons, permittivity and Born charges with their ground state (20 atoms, 54 k-points, further k-points of its own for the field's response): 56 s on 16 vCPUs (AMD EPYC).", "pydefect, finite-size charge corrections, 18 runs: 2 to 3 s each on 4 vCPUs, summing to 40 s.", "Its runs, timed or not, include those on the perfect crystal, and the semilocal search for the defect's structures."]}}